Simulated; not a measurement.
{"material": "amorphous SiO₂/largely crystalline HfO₂ with an oxide layer of Ho, at 10.9×10¹⁴ cations/cm²", "family": "thinner and thicker dipole layers between amorphous silica and largely crystalline hafnia", "design": {"dopant": "Ho", "codopant": null, "share": 50, "cations": 12}, "added_cations_1e14_per_cm2": {"Ho": 10.88}, "method": "Learned potentials made this structure. NEP89 quenched the two films, and PET-MAD relaxed them, and then, with every mass set to 25 u, melted the middle of the stack at 5000 K, held it at 3200 K for 4.5 ps, cooled it to 1400 K in 9 ps and then to 100 K, and relaxed it. r²SCAN in our DFT code at 500 eV (PAW, Γ point, dipole correction) then relaxed it for up to 12 steps, towards 0.12 eV/Å. Atoms tagged 0 stayed where the potentials put them, and those tagged 2 moved as one body. The undoped stacks' and crystalline oxides' values were calculated beforehand in our DFT code, with the same PAW files. A threshold shift is the vacuum step of a blank, which is the same stack with a layer of HfO₂, less this stack's. The learned potential is poor for open 4f shells, so it melted Y in place of Ho, and only the DFT relaxation tells the two apart. There Ho is trivalent, with its 4f electrons held in the core, so their levels are left out of the gap. The blank's layer has as many cations as this one. What HSE06 adds to the blank is taken from a blank with eight. No cell was tested for whether bonds still join the silica to the hafnia.", "check_against_measurements": "At this dose the method failed its check. With La, Al and Y, mean shifts from the blank were 0.37 V off, where predicting no shift gives 0.29, though the three came out in the measured order. From the stack with no layer, which wasn't the check's zero, they were 0.20 V off. The measured values were interpolated or scaled from other doses, and the other elements and quantities are unchecked at this one. No measured shift was compared for Ho.", "limits": "There is no silicon channel, gate metal or fixed charge, and the layer was put at the interface by hand. The potentials have no explicit long-range electrostatics. PET-MAD's energies favour large dipoles more than r²SCAN's do, so it probably exaggerates differences between layers. The slab's free faces can set its gap. The melt's height is fixed by an assumed volume for each oxide, which the added thickness mostly repeats.", "note": "This is one small glass. Its step scatters from glass to glass by 0.6 to 1.2 V, depending on the layer, so only the mean of many is a prediction. A state's shares are as our DFT code divides it among the atoms, and another division would give other shares.", "caution": "Some of these results are doubtful; see the notes after them.", "zero_of_the_shifts": "The blank only adds HfO₂ to HfO₂, which should shift nothing, yet its vacuum step lies 0.41 ± 0.05 V from that of the stack with no layer, for an unknown cause. So the zero of these shifts is unsure by about that much, and those from the blank were mostly more negative than the measured ones.", "threshold_shift_of_all_cells_V": {"mean": -0.715, "standard_error": 0.075, "cells": 128, "mean_from_the_stack_with_no_layer": -0.305}, "r2SCAN": {"vacuum_step_hafnia_less_silica_eV": -0.256, "slab_gap_eV": 3.93, "highest_filled_state_shares": {"O": 0.95, "Si": 0.0, "Hf": 0.05, "Ho": 0.0}, "lowest_empty_state_shares": {"O": 0.59, "Si": 0.17, "Hf": 0.01, "Ho": 0.23}, "threshold_shift_V": -0.887, "largest_force_left_eV_per_angstrom": 0.113, "dopants": {"Ho": {"effective_coordination_number": 5.09, "oxygen_bond_angstrom": 2.241, "share_of_its_oxygens_on_Si": 0.56, "share_of_its_oxygens_on_Hf": 0.41}}, "Si_O_Si_bridges": 38, "oxygens_on_one_Si": 20, "O_O_bonds": 0}, "structure_from_the_learned_potentials": {"cell_angstrom": [10.5, 10.5, 31.0], "elements": "O O O O O O Si O Si Si Si O O O O O Si Si Si O O O O O O Si Si Si O O O Si O O O O Si O O O O Si O O O O Si Si O O Si Si O O Si O O O O O Si Si Si Si O O O Si O O O Si O O Hf O O Hf O Hf O O O Hf O Hf O O O O Hf O Hf Hf Hf Hf O O O O O O Hf O O O Hf O Hf O O O O Hf O O Hf Hf O O O Hf O O Hf O Hf O O O Hf Hf O O O Hf Hf O O O O Hf O O Ho O Ho O O Ho O O O O Ho O Ho O Ho O Ho Ho Ho O O O Ho O O O O Ho O Ho", "tags": "101110011011010001010010011000100001011110010000100011110011111001010101211122122221221112212111211211222111121122221212211221122111221221112221111111111111111111111111111111", "positions_angstrom": [[8.179, 2.487, 10.252], [5.072, 6.774, 6.697], [4.855, 6.759, 10.291], [8.517, 3.358, 13.696], [9.987, 7.727, 11.775], [7.881, 7.636, 6.36], [1.552, 8.604, 6.702], [5.799, 8.96, 10.844], [4.79, 5.17, 9.704], [4.148, 9.952, 6.535], [6.915, 10.122, 11.377], [2.024, 7.274, 12.379], [2.979, 3.093, 6.604], [2.174, 10.224, 12.63], [3.766, 5.393, 8.427], [9.77, 1.144, 8.792], [4.413, 2.364, 6.836], [1.539, 7.738, 16.499], [8.202, 1.289, 9.195], [4.298, 4.074, 10.717], [1.189, 4.68, 8.186], [5.832, 3.13, 6.528], [10.114, 10.106, 12.792], [2.469, 7.542, 7.567], [9.342, 5.638, 5.639], [0.613, 6.573, 11.813], [0.796, 0.21, 11.847], [9.357, 4.074, 6.085], [6.7, 7.83, 8.551], [0.802, 9.751, 7.566], [1.09, 6.332, 10.243], [0.252, 5.694, 9.047], [4.373, 0.968, 5.987], [9.897, 6.681, 8.047], [2.63, 5.498, 6.104], [6.433, 4.941, 9.356], [3.447, 0.871, 8.989], [6.097, 0.768, 12.079], [0.793, 10.03, 10.307], [5.743, 3.708, 13.449], [7.545, 6.852, 10.669], [7.42, 2.819, 6.808], [1.883, 1.278, 8.806], [2.957, 5.662, 14.333], [0.444, 3.66, 5.997], [4.423, 2.023, 8.424], [1.805, 4.212, 6.729], [0.62, 0.262, 8.805], [5.894, 0.515, 17.836], [3.784, 10.035, 8.127], [9.432, 7.019, 6.506], [6.34, 7.835, 6.974], [7.346, 5.687, 14.217], [9.376, 5.012, 9.892], [6.252, 7.596, 10.07], [0.128, 5.252, 12.566], [8.34, 2.939, 5.399], [7.462, 1.465, 7.741], [4.155, 8.015, 13.529], [3.753, 0.557, 10.541], [5.635, 1.083, 16.304], [7.753, 5.274, 10.288], [2.809, 7.152, 13.856], [3.541, 6.37, 7.152], [8.438, 3.956, 7.483], [7.676, 10.446, 9.968], [2.795, 9.296, 5.83], [7.226, 4.319, 13.349], [5.598, 9.187, 6.41], [7.787, 9.198, 12.378], [0.24, 7.899, 5.963], [9.268, 8.711, 12.866], [7.867, 3.112, 23.582], [3.388, 2.23, 13.816], [2.199, 6.776, 21.242], [9.163, 1.23, 17.645], [7.866, 10.114, 23.583], [4.028, 1.359, 24.08], [6.172, 5.62, 19.379], [1.363, 6.608, 25.175], [7.91, 1.361, 25.54], [10.395, 6.61, 23.781], [10.394, 3.11, 23.783], [7.615, 9.37, 21.506], [2.657, 4.858, 25.551], [1.363, 3.108, 25.175], [2.609, 0.524, 17.075], [6.958, 7.578, 20.811], [5.558, 7.826, 17.621], [7.91, 4.86, 25.538], [6.617, 3.107, 25.169], [6.568, 4.811, 21.797], [9.28, 4.859, 24.067], [0.325, 3.418, 21.47], [5.211, 3.242, 21.327], [3.978, 10.142, 21.263], [0.217, 1.358, 25.595], [0.503, 1.104, 15.616], [6.949, 2.863, 20.19], [5.471, 1.357, 25.601], [9.698, 3.486, 19.797], [8.926, 6.111, 19.094], [1.363, 10.107, 25.175], [0.216, 4.859, 25.597], [2.617, 6.612, 23.594], [0.292, 9.838, 19.35], [8.036, 4.626, 20.38], [8.746, 0.386, 20.969], [0.569, 0.58, 17.613], [10.393, 10.108, 23.784], [4.574, 2.353, 16.571], [4.262, 1.495, 21.98], [5.141, 10.108, 23.788], [6.617, 6.607, 25.169], [2.658, 1.362, 25.552], [5.47, 8.357, 25.6], [3.248, 2.298, 18.214], [9.28, 1.359, 24.068], [9.478, 8.563, 21.952], [2.615, 3.113, 23.592], [7.868, 6.612, 23.582], [5.4, 6.455, 21.388], [5.195, 5.509, 16.181], [2.658, 8.36, 25.549], [4.029, 8.358, 24.078], [3.785, 6.71, 20.075], [7.2, 7.242, 18.617], [5.47, 4.858, 25.6], [7.909, 8.36, 25.537], [9.317, 4.685, 21.972], [0.298, 10.054, 21.345], [10.148, 7.965, 18.651], [0.216, 8.357, 25.597], [5.141, 3.108, 23.788], [4.101, 4.894, 21.98], [6.617, 10.107, 25.17], [9.281, 8.358, 24.067], [1.552, 4.841, 21.041], [8.33, 8.877, 19.066], [4.408, 8.227, 22.018], [5.142, 6.607, 23.786], [4.028, 4.858, 24.079], [2.615, 10.114, 23.593], [1.991, 8.919, 21.355], [9.327, 6.017, 15.273], [9.703, 4.098, 16.419], [3.57, 8.95, 11.55], [1.848, 8.008, 14.918], [7.938, 6.999, 16.699], [4.2, 5.748, 18.098], [0.646, 1.447, 21.773], [4.734, 10.357, 15.646], [7.61, 4.576, 11.748], [0.6, 8.977, 17.039], [4.147, 9.529, 17.769], [6.966, 1.578, 15.607], [4.111, 3.979, 15.036], [0.946, 7.032, 19.719], [2.551, 0.546, 14.787], [3.481, 0.264, 19.492], [6.141, 7.188, 15.433], [9.654, 3.333, 11.693], [4.593, 2.31, 11.984], [4.218, 3.287, 19.627], [5.973, 10.217, 20.709], [9.195, 7.966, 14.269], [9.045, 2.176, 15.594], [2.929, 7.61, 17.287], [1.263, 2.271, 18.542], [2.728, 4.179, 17.441], [0.605, 1.791, 11.796], [0.444, 4.43, 18.123], [0.472, 6.552, 16.909], [7.622, 1.0, 19.154]]}, "structure_after_r2SCAN": {"cell_angstrom": [10.5, 10.5, 31.0], "elements": "O O O O O O Si O Si Si Si O O O O O Si Si Si O O O O O O Si Si Si O O O Si O O O O Si O O O O Si O O O O Si Si O O Si Si O O Si O O O O O Si Si Si Si O O O Si O O O Si O O Hf O O Hf O Hf O O O Hf O Hf O O O O Hf O Hf Hf Hf Hf O O O O O O Hf O O O Hf O Hf O O O O Hf O O Hf Hf O O O Hf O O Hf O Hf O O O Hf Hf O O O Hf Hf O O O O Hf O O Ho O Ho O O Ho O O O O Ho O Ho O Ho O Ho Ho Ho O O O Ho O O O O Ho O Ho", "tags": "101110011011010001010010011000100001011110010000100011110011111001010101211122122221221112212111211211222111121122221212211221122111221221112221111111111111111111111111111111", "positions_angstrom": [[8.191, 2.506, 10.217], [5.072, 6.774, 6.697], [4.864, 6.772, 10.263], [8.633, 3.258, 13.492], [10.07, 7.83, 11.634], [7.881, 7.636, 6.36], [1.552, 8.604, 6.702], [5.826, 8.968, 10.818], [4.81, 5.182, 9.686], [4.148, 9.952, 6.535], [6.947, 10.112, 11.367], [2.103, 7.286, 12.235], [2.979, 3.093, 6.604], [2.217, 10.197, 12.532], [3.766, 5.393, 8.427], [9.77, 1.144, 8.792], [4.413, 2.364, 6.836], [1.833, 7.688, 16.287], [8.202, 1.289, 9.195], [4.343, 4.081, 10.695], [1.189, 4.68, 8.186], [5.832, 3.13, 6.528], [10.117, 10.195, 12.711], [2.469, 7.542, 7.567], [9.342, 5.638, 5.639], [0.646, 6.64, 11.769], [0.85, 0.241, 11.796], [9.357, 4.074, 6.085], [6.7, 7.83, 8.551], [0.802, 9.751, 7.566], [1.113, 6.296, 10.223], [0.252, 5.694, 9.047], [4.373, 0.968, 5.987], [9.897, 6.681, 8.047], [2.63, 5.498, 6.104], [6.442, 4.967, 9.284], [3.447, 0.871, 8.989], [6.163, 0.771, 12.068], [0.827, 10.017, 10.276], [5.854, 3.646, 13.387], [7.561, 6.835, 10.656], [7.42, 2.819, 6.808], [1.883, 1.278, 8.806], [3.115, 5.62, 14.084], [0.444, 3.66, 5.997], [4.423, 2.023, 8.424], [1.805, 4.212, 6.729], [0.62, 0.262, 8.805], [6.226, 0.413, 17.541], [3.784, 10.035, 8.127], [9.432, 7.019, 6.506], [6.34, 7.835, 6.974], [7.569, 5.615, 14.042], [9.389, 5.007, 9.848], [6.271, 7.593, 10.073], [0.096, 5.384, 12.6], [8.34, 2.939, 5.399], [7.462, 1.465, 7.741], [4.3, 7.998, 13.246], [3.797, 0.562, 10.521], [5.956, 0.959, 16.01], [7.76, 5.268, 10.23], [2.994, 7.116, 13.64], [3.541, 6.37, 7.152], [8.438, 3.956, 7.483], [7.699, 10.441, 9.954], [2.795, 9.296, 5.83], [7.334, 4.235, 13.242], [5.598, 9.187, 6.41], [7.829, 9.167, 12.336], [0.24, 7.899, 5.963], [9.346, 8.756, 12.779], [8.496, 3.279, 23.229], [3.516, 2.195, 13.696], [2.69, 6.894, 20.961], [9.509, 1.313, 17.362], [8.496, 10.28, 23.23], [4.657, 1.526, 23.726], [6.547, 5.713, 19.092], [1.992, 6.774, 24.821], [8.54, 1.528, 25.186], [11.024, 6.776, 23.428], [11.023, 3.276, 23.43], [8.083, 9.494, 21.212], [3.287, 5.025, 25.198], [1.992, 3.274, 24.822], [2.923, 0.449, 16.849], [7.475, 7.69, 20.475], [5.877, 7.825, 17.297], [8.539, 5.027, 25.184], [7.247, 3.274, 24.816], [7.09, 4.942, 21.468], [9.91, 5.026, 23.714], [0.834, 3.571, 21.086], [5.699, 3.409, 20.926], [4.466, 10.29, 20.974], [0.846, 1.525, 25.242], [0.82, 1.022, 15.341], [7.404, 2.98, 19.812], [6.1, 1.524, 25.247], [10.191, 3.632, 19.435], [9.299, 6.216, 18.79], [1.993, 10.274, 24.822], [0.845, 5.026, 25.244], [3.246, 6.778, 23.24], [0.711, 9.896, 19.057], [8.534, 4.741, 20.064], [9.17, 0.446, 20.537], [0.889, 0.575, 17.352], [11.022, 10.275, 23.431], [4.921, 2.252, 16.292], [4.823, 1.665, 21.617], [5.77, 10.275, 23.434], [7.246, 6.774, 24.815], [3.287, 1.528, 25.199], [6.099, 8.524, 25.247], [3.654, 2.232, 17.959], [9.91, 1.525, 23.714], [9.992, 8.701, 21.6], [3.245, 3.28, 23.239], [8.497, 6.779, 23.229], [5.906, 6.606, 21.038], [5.401, 5.476, 15.936], [3.287, 8.527, 25.196], [4.659, 8.525, 23.725], [4.229, 6.912, 19.747], [7.565, 7.316, 18.266], [6.099, 5.025, 25.247], [8.539, 8.526, 25.184], [9.881, 4.849, 21.608], [0.787, 10.166, 21.015], [10.517, 7.982, 18.444], [0.845, 8.524, 25.244], [5.77, 3.275, 23.434], [4.628, 5.058, 21.616], [7.247, 10.274, 24.816], [9.91, 8.525, 23.714], [2.132, 4.935, 20.677], [8.715, 8.952, 18.616], [4.996, 8.399, 21.677], [5.771, 6.774, 23.433], [4.657, 5.024, 23.726], [3.245, 10.281, 23.24], [2.546, 9.121, 21.03], [9.592, 5.944, 14.956], [10.063, 4.006, 15.994], [3.59, 8.95, 11.402], [2.112, 8.004, 14.718], [8.183, 6.852, 16.393], [4.552, 5.681, 17.899], [0.979, 1.584, 21.468], [5.006, 10.241, 15.4], [7.629, 4.523, 11.641], [0.91, 8.941, 16.797], [4.448, 9.468, 17.524], [7.301, 1.39, 15.298], [4.188, 3.955, 14.95], [1.305, 7.192, 19.617], [2.826, 0.437, 14.608], [3.949, 0.432, 19.199], [6.396, 7.131, 15.208], [9.717, 3.352, 11.581], [4.691, 2.32, 11.934], [4.644, 3.448, 19.224], [6.456, 10.32, 20.352], [9.366, 7.98, 14.153], [9.363, 2.048, 15.289], [3.225, 7.559, 17.07], [1.661, 2.261, 18.244], [3.078, 4.126, 17.054], [0.675, 1.825, 11.692], [0.836, 4.318, 17.643], [0.778, 6.486, 16.66], [7.931, 1.038, 18.827]]}, "notes_on_the_results": {"known_limit": "Where our DFT code holds a lanthanide's 4f shell in the core, it uses pslibrary's PAW files with an added f projector. That projector was set by agreement with VASP, so a repeat in VASP isn't wholly independent. "}, "run_times": ["melt and quench of 2 cells with the learned potential PET-MAD, 64 runs (174 atoms): 2,765 to 5,926 s each on 4 vCPUs (AMD EPYC, Intel Xeon).", "r²SCAN relaxation in our DFT code, 128 runs (174 atoms): 174 to 1,104 s each on 16 vCPUs (AMD EPYC, Intel Xeon).", "HSE06 single point in our DFT code, 4 runs (174 atoms): 585 to 1,023 s each on 16 vCPUs (AMD EPYC, Intel Xeon)."]}